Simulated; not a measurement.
{"material": "amorphous Zr₆₂Cu₃₈", "family": "amorphous metals", "design": {"base": "Cu", "second": "Zr", "second_percent": 62, "third": null, "third_percent": 0, "fourth": null, "fourth_percent": 0}, "nominal_atomic_percent": {"Cu": 38.0, "Zr": 62.0}, "method": "One cell of this glass, which learned potentials quenched from the melt and DFT then relaxed. One cell's values scatter about the glass's. So fast a quench leaves more disorder than a real glass has, and the composition may really crystallise or unmix. VASP then calculated the cells in r²SCAN at one k-point, without spin. A cell counts as relaxed if no force is over 0.15 eV/Å. A learned potential proposes how the ions follow a strain, and directions in which it slides are pinned. That can leave one cell's modulus a fifth too high. The moduli are Voigt's averages, an upper bound. Neighbours are counted within the mean of their solid-angle shells, and their means are over the atoms. The mean bond length is over all those pairs. The check against measurements used each kind of bond's median instead, and not this mean. The formation energy is from the elements' crystals and molecules, whose runs had their own cutoff and k-meshes, with no correction.", "check_against_measurements": {"summary": "Against measurements on amorphous metals, this method's mean error, and its root-mean-square error in a change, were: density 3% high and 9% (31 cases); Young's modulus 9% low and 17% (58 cases, and 2 with no value). Over amorphous materials of all sorts, they were 1% high and 2% for 50 bond lengths, and 1% high and 13% for 53 coordination numbers. No formation energy or thermal conductivity was compared. Magnetisations were compared almost only for alloys rich in Fe, Co and Ni. The spins start parallel, so a dilute alloy can keep a moment here and really be no ferromagnet, as Co₄₅Y₅₅ did, with 0.12 T.", "properties": {"density": {"bar": "missed, with an error in a change of 9%, against a bar of 5.5% and 80% for predicting no change", "least_change_taken_as_resolved": "10%"}, "Young's modulus": {"bar": "missed, with an error in a change of 17% (20% among films), against a bar of 11% and 81% for predicting no change", "least_change_taken_as_resolved": "22%"}}}, "atoms_in_the_cell": {"Cu": 38, "Zr": 62}, "density_g_per_cm3": 7.131, "youngs_modulus_gpa": null, "mean_coordination": 12.2, "mean_bond_length_angstrom": 3.022, "formation_energy_ev_per_atom": -0.017, "bulk_modulus_gpa": null, "shear_modulus_gpa": null, "failures": [], "structure_from_the_learned_potential": {"cubic_cell_side_angstrom": 12.354, "positions_angstrom": {"Cu": [[4.263, 9.848, 6.429], [2.604, 2.423, 2.749], [10.824, 6.213, 4.159], [4.749, 11.52, 4.497], [10.322, 12.181, 3.776], [5.059, 1.374, 3.136], [0.218, 0.586, 10.809], [9.005, 3.32, 11.535], [8.041, 10.01, 3.688], [1.956, 7.132, 1.449], [2.507, 4.37, 7.587], [3.951, 11.494, 8.285], [12.1, 10.62, 7.309], [0.738, 0.672, 8.282], [11.489, 3.658, 5.16], [9.24, 9.098, 11.53], [10.307, 6.792, 8.267], [5.953, 0.304, 8.808], [10.953, 11.884, 9.035], [11.247, 7.581, 10.547], [4.493, 3.837, 3.697], [4.534, 3.702, 6.173], [0.137, 8.613, 8.775], [6.977, 3.565, 6.59], [4.006, 0.84, 0.96], [9.67, 4.142, 3.615], [11.464, 0.411, 6.366], [2.483, 4.742, 1.871], [2.59, 0.774, 10.195], [1.679, 9.137, 6.736], [7.574, 1.699, 10.278], [0.923, 2.487, 6.675], [5.63, 7.843, 7.026], [11.546, 2.891, 12.095], [6.806, 10.831, 5.714], [3.344, 1.68, 5.001], [5.781, 2.801, 8.66], [7.68, 4.081, 1.189]], "Zr": [[0.863, 3.123, 9.636], [8.34, 3.751, 8.78], [9.57, 10.898, 6.009], [7.085, 3.357, 3.685], [8.336, 8.196, 5.989], [2.163, 11.307, 0.007], [4.145, 8.821, 1.12], [7.212, 1.41, 0.728], [7.562, 11.204, 11.018], [7.655, 6.736, 8.444], [10.888, 2.378, 8.119], [9.209, 2.011, 5.547], [10.411, 8.943, 3.449], [7.672, 8.787, 1.297], [3.109, 6.914, 6.177], [3.715, 8.461, 8.905], [1.525, 10.777, 9.32], [9.98, 0.846, 11.279], [0.854, 7.036, 3.904], [10.926, 4.89, 10.012], [6.151, 6.212, 1.291], [0.714, 9.544, 1.798], [1.696, 2.165, 0.244], [11.48, 8.2, 6.29], [11.146, 7.581, 0.88], [8.461, 0.338, 8.142], [6.171, 5.8, 5.43], [12.352, 4.016, 2.57], [0.005, 5.2, 7.0], [6.535, 10.071, 8.231], [3.384, 3.774, 10.543], [6.275, 8.161, 10.815], [3.356, 1.865, 7.879], [8.28, 6.541, 3.281], [5.036, 1.37, 10.971], [4.522, 10.672, 10.83], [6.414, 4.396, 11.09], [7.518, 0.256, 3.676], [1.551, 6.336, 9.254], [3.89, 6.33, 11.577], [2.853, 9.306, 4.048], [9.829, 1.993, 2.103], [4.663, 3.42, 1.062], [2.145, 4.144, 4.84], [11.545, 10.338, 11.501], [0.166, 10.691, 4.509], [8.684, 6.524, 11.376], [5.708, 11.205, 1.614], [0.279, 1.459, 4.226], [9.273, 11.313, 1.341], [10.115, 4.89, 0.944], [5.857, 1.169, 6.11], [2.245, 11.859, 6.192], [9.308, 5.192, 6.146], [0.9, 5.298, 12.109], [12.096, 0.132, 1.461], [3.884, 6.465, 3.284], [4.824, 5.411, 8.447], [9.632, 9.414, 8.863], [2.567, 12.112, 2.98], [1.637, 8.457, 11.378], [5.764, 8.778, 4.169]]}}, "structure_relaxed_by_dft": {"cubic_cell_side_angstrom": 12.34, "positions_angstrom": {"Cu": [[4.35, 9.911, 6.356], [2.667, 2.465, 2.809], [10.818, 6.302, 4.318], [4.836, 11.257, 4.198], [10.317, 12.156, 3.651], [5.059, 1.263, 3.101], [0.2, 0.607, 10.859], [8.921, 3.411, 11.411], [8.015, 10.046, 3.615], [1.937, 7.119, 1.453], [2.51, 4.372, 7.686], [3.949, 11.463, 8.283], [12.057, 10.622, 7.331], [0.687, 0.75, 8.36], [11.649, 3.806, 5.155], [9.158, 9.008, 11.31], [10.319, 6.921, 8.24], [5.958, 0.284, 8.832], [10.9, 11.975, 9.025], [11.253, 7.54, 10.565], [4.692, 3.519, 3.993], [4.594, 3.555, 6.408], [0.074, 8.648, 8.795], [7.032, 2.888, 6.201], [4.046, 0.807, 0.909], [9.823, 4.189, 3.685], [11.504, 0.41, 6.431], [2.424, 4.703, 1.67], [2.591, 0.852, 10.357], [1.729, 9.135, 6.829], [7.602, 1.765, 10.132], [0.869, 2.533, 6.723], [5.619, 7.839, 6.877], [11.49, 2.956, 12.125], [6.807, 10.659, 5.664], [3.279, 1.625, 5.044], [5.657, 2.768, 8.543], [7.574, 4.191, 1.051]], "Zr": [[0.731, 3.216, 9.689], [8.044, 3.809, 8.518], [9.582, 10.877, 5.868], [7.25, 3.387, 3.531], [8.336, 8.128, 6.012], [2.105, 11.319, 0.074], [4.072, 8.85, 1.219], [7.162, 1.46, 0.715], [7.657, 11.275, 10.877], [7.6, 6.866, 8.568], [10.743, 2.463, 8.068], [9.478, 2.002, 5.392], [10.448, 8.965, 3.438], [7.933, 8.643, 1.309], [3.112, 6.852, 6.178], [3.778, 8.566, 8.903], [1.468, 10.817, 9.366], [9.943, 0.927, 11.198], [0.939, 6.881, 3.903], [10.713, 4.851, 9.883], [6.078, 6.427, 1.289], [0.671, 9.54, 1.811], [1.65, 2.19, 0.349], [11.539, 8.238, 6.224], [11.105, 7.609, 0.917], [8.396, 0.326, 7.939], [6.337, 5.585, 5.55], [0.032, 4.038, 2.574], [0.096, 5.29, 7.025], [6.578, 10.029, 8.246], [3.316, 3.814, 10.604], [6.201, 8.253, 11.02], [3.183, 1.788, 7.979], [8.307, 6.469, 3.346], [5.097, 1.475, 10.946], [4.506, 10.784, 10.85], [6.346, 4.447, 11.03], [7.499, 0.308, 3.714], [1.585, 6.462, 9.271], [3.863, 6.301, 11.676], [2.847, 9.226, 4.146], [9.759, 2.082, 2.066], [4.707, 3.444, 1.168], [2.279, 4.082, 4.948], [11.405, 10.332, 11.464], [0.2, 10.726, 4.516], [8.684, 6.469, 11.385], [5.829, 11.104, 1.522], [0.335, 1.469, 4.259], [9.196, 11.335, 1.254], [10.015, 4.915, 0.993], [5.507, 0.663, 6.171], [2.219, 11.816, 6.218], [9.381, 5.171, 6.297], [0.739, 5.379, 12.037], [12.004, 0.182, 1.449], [3.95, 6.234, 3.277], [4.772, 5.541, 8.49], [9.616, 9.534, 8.725], [2.543, 12.092, 2.978], [1.688, 8.518, 11.391], [5.837, 8.582, 4.073]]}}, "notes_on_the_results": {"why_null": "Values of youngs_modulus_gpa, bulk_modulus_gpa and shear_modulus_gpa that aren't known to be sound are left out."}, "run_times": ["melt and quench on the learned potential PET-MAD-S 1.6, 6 runs (100 atoms): 7,660 to 9,218 s each on 4 vCPUs (AMD EPYC).", "r²SCAN relaxation in VASP, 6 runs (100 atoms): 1,537 to 5,474 s each on 16 vCPUs (AMD EPYC, Intel Xeon).", "r²SCAN elastic constants in VASP, 6 runs (100 atoms): 2,176 to 4,411 s each on 16 vCPUs (AMD EPYC, Intel Xeon)."]}